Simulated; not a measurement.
{"formula": "SnSe", "space_group": "Pnma", "property": "point defect", "of": {"defect": "Se vacancy"}, "method": {"name": "HSE06 supercell at one k-point, with the atoms held where r²SCAN+rVV10 left them after a search in PBEsol, and corrected for its size", "program": "VASP 6.6.1, with our DFT code for the band gap and the permittivities, and pydefect 0.10.1 for the correction", "known_error": "Seven anion vacancies' levels were 0.5 eV from measured ones on average."}, "notes": ["Charges from +2 to 0 were calculated, in a supercell of 48 atoms whose images lie 10.0 Å apart. There, at one mean-value k-point, away from Γ, VASP relaxed seven defect structures with PBEsol, and then, with r²SCAN+rVV10, the best at each charge that the defect held. A relaxation stops, often at its first step in the second functional, once it is predicted to gain under 4 meV more in the first or 8 meV in the second, and that gain is counted. One that runs out of steps may have up to 50 meV left. The size correction (after Kumagai and Oba) uses a static permittivity of 26 to 37 by axis."], "caution": "Some of these results are doubtful; see the notes after them.", "values": {"host_band_gap_eV": 1.04, "stable_charges": [2, 0], "further_charges_may_be_stable": true, "transition_levels": [{"charges": "+2/0", "above_valence_band_eV": 0.68, "below_conduction_band_eV": 0.36}]}, "structure": {"cell": {"a": 11.528, "b": 4.121, "c": 4.577}, "sites": [["Sn", "4c", 0.1179, 0.25, 0.1162], ["Se", "4c", 0.3536, 0.25, 0.0145]], "relaxed_in": "r²SCAN+rVV10", "starting_structure": "a calculated one from the Open Quantum Materials Database"}, "ground_state": {"method": "r²SCAN+rVV10", "program": "our DFT code", "energy_above_hull_meV_per_atom": 0, "magnetic_order": "none"}, "notes_on_the_results": {"notes": ["VASP then ran HSE06 on three of the defect's structures and on the perfect cell, with the atoms held. Those are the states that were stable in r²SCAN or might become so, and the hybrid hasn't tested any other charge. The valence-band top is the perfect cell's highest level, moved by r²SCAN's step from its k-point to the true top, and the gap of 1.0 eV is HSE06's by our DFT code. These values leave out spin–orbit coupling, which narrows the ground state's gap by 0.03 eV.", "As the Fermi level rises through the gap, the defect's charge goes from +2 to 0. (+2/0) lies 0.68 eV above the valence-band top and 0.36 eV below the conduction-band bottom. It takes more than one electron at once (negative U), and there the charge +1 lies 0.19 eV higher. No negative state was found to be stable in the gap.", "Counting from the valence-band top, the study from r²SCAN+rVV10's energies, in the same gap, has (+2/0) at 0.57 eV.", "At a charge of +2, its 3 nearest Sn (at first 2.77 Å away) move by 0.4 to 0.6 Å outwards. At a charge of 0, its 3 nearest Sn (at first 2.77 Å away) move about 0.35 Å inwards.", "No run was made at a negative charge, since the search stops where PBEsol shows no level of the defect's own for more electrons, so such a state isn't ruled out.", "The study in r²SCAN has these doubts, which the hybrid hasn't tested. With the Fermi level at the conduction-band bottom, Sn on Se's site and a distant vacancy of Sn together cost 0.5 eV less, so there this vacancy may turn into such a pair.", "The remaining notes are on the crystal's structure and ground state.", "The crystal's relaxation began in space group Pmc2_1 with 8 atoms in the primitive cell, and ended within 0.03 Å of the higher symmetry of space group Pnma.", "At its size, the gap in r²SCAN+rVV10 is typically 20 to 40% too narrow, by our tests, and can be under half the real one."]}, "run_times": {"this_property": ["Our DFT code, r²SCAN single point, 2 runs (8 atoms): 8 s (48 k-points) and 13 s (192 k-points) on 4 vCPUs (AMD EPYC).", "Our DFT code, r²SCAN single point with band energies, 3 runs (8 atoms, 48 k-points): from 11 s (bands at 27 k-points) to 17 s (bands at 50 k-points) on 4 vCPUs (AMD EPYC), summing to 45 s.", "Our DFT code, HSE06 single point with band energies (8 atoms, 72 k-points, bands at 5 k-points): 94 s on 16 vCPUs (AMD EPYC).", "Our DFT code, r²SCAN single point with band energies (8 atoms, 96 k-points, bands at 4 k-points): 16 s on 4 vCPUs (Intel Xeon).", "Our DFT code, r²SCAN DFPT Γ-point phonons, permittivity and Born charges with their ground state (8 atoms, 100 k-points, 440-point k-mesh for the density and further k-points of its own for the field's response): 2.2 min on 16 vCPUs (AMD EPYC).", "pydefect, finite-size charge corrections, 8 runs: 2 to 8 s each on 4 vCPUs, summing to 34 s.", "Its runs, timed or not, include those on the perfect crystal, and the semilocal search for the defect's structures."]}}